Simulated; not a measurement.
{"material": "amorphous Ta₆₀La₂₃Al₁₇ oxide", "family": "optical oxide films and glasses", "design": {"base": "Ta", "second": "Al", "second_percent": 17, "third": "La", "third_percent": 23, "fourth": null, "fourth_percent": 0}, "nominal_atomic_percent": {"Al": 5.48, "La": 7.42, "O": 67.74, "Ta": 19.35}, "method": "One cell of this glass, which learned potentials quenched from the melt and DFT then relaxed. One cell's values scatter about the glass's. Springs kept the hot anions from pairing. So fast a quench leaves more disorder than a real glass has, and the composition may really crystallise or unmix. VASP then calculated the cells in r²SCAN+rVV10 at one k-point, without spin. A cell counts as relaxed if no force is over 0.15 eV/Å. A learned potential proposes how the ions follow a strain or a field, and directions in which it slides are pinned. That can leave one cell's modulus a fifth too high. The moduli are Voigt's averages, an upper bound. Neighbours are counted within 1.32 times the cation's usual distance to its three nearest anions, and their means are over the cations. The mean bond length averages each kind of bond's median. The formation energy is from the elements' crystals and molecules, whose runs had their own cutoff and k-meshes, with no correction. The electrons' responses are plain r²SCAN's. The spectrum is of independent electrons on a finer mesh, with the empty bands raised by HSE06's shift. Tauc's line is fitted where α is 30,000 to 200,000 per cm, and no gap is given where it ends well below the cells' lowest transitions. The index is at 633 nm, from ε∞ in a finite field, with that spectrum's dispersion.", "check_against_measurements": {"summary": "Against measurements on dense films and bulk glasses of oxides and oxynitrides, this method's mean error, and its root-mean-square error in a change, were: density 1% low and 5% (45 cases); Young's modulus 18% low and 21% (29 cases); index 1% high and 3% (34 cases); dielectric constant κ 3% low and 37% (76 cases); Tauc gap 13% low and 23% (31 cases, and 1 with no value). Over amorphous materials of all sorts, they were 1% high and 2% for 50 bond lengths, and 1% high and 13% for 53 coordination numbers. No formation energy or thermal conductivity was compared.", "properties": {"density": {"bar": "met", "least_change_taken_as_resolved": "12%"}, "Young's modulus": {"bar": "missed, with an error in a change of 21% (23% among films), against a bar of 11% and 64% for predicting no change", "least_change_taken_as_resolved": "26%"}, "refractive index": {"bar": "missed, with an error in a change of 4.1% among films, against a bar of 3.5% and 19% for predicting no change", "least_change_taken_as_resolved": "7%"}, "dielectric constant κ": {"bar": "missed, with an error in a change of 37% (45% among films), against a bar of 15% and 90% for predicting no change", "least_change_taken_as_resolved": "57%"}, "Tauc gap": {"bar": "missed, with an error in a change of 23%, against a bar of 9% and 39% for predicting no change", "least_change_taken_as_resolved": "26%"}, "mean bond length": {"bar": "missed, with an error in a change of 2.7% among films, against a bar of 2% and 22% for predicting no change", "least_change_taken_as_resolved": "4%"}, "mean coordination number": {"bar": "missed, with an error in a change of 13% (15% among films), against a bar of 10% and 69% for predicting no change", "least_change_taken_as_resolved": "17%"}}}, "atoms_in_the_cell": {"Al": 6, "La": 7, "O": 67, "Ta": 19}, "density_g_per_cm3": 7.009, "youngs_modulus_gpa": 99.284, "mean_coordination": 6.062, "mean_bond_length_angstrom": 2.092, "formation_energy_ev_per_atom": -3.244, "static_dielectric_constant": 18.576, "refractive_index": 2.032, "tauc_gap_ev": 4.744, "bulk_modulus_gpa": 92.822, "shear_modulus_gpa": 37.558, "electronic_dielectric_constant": 3.988, "hse06_gap_between_levels_at_gamma_ev": 4.828, "failures": [], "structure_from_the_learned_potential": {"cubic_cell_side_angstrom": 11.1, "positions_angstrom": {"Al": [[8.096, 9.507, 2.687], [0.936, 6.469, 0.45], [0.467, 4.844, 9.309], [5.545, 10.732, 6.172], [0.853, 1.866, 10.559], [2.227, 3.257, 4.935]], "La": [[6.316, 9.849, 10.376], [4.082, 5.934, 10.774], [9.52, 0.79, 4.356], [2.909, 7.378, 3.783], [9.458, 7.626, 8.873], [9.057, 5.81, 1.432], [5.341, 2.854, 8.278]], "O": [[0.879, 3.049, 9.233], [4.953, 0.147, 4.601], [7.438, 10.905, 3.61], [1.981, 9.173, 2.544], [6.129, 9.073, 5.997], [8.977, 10.939, 6.329], [7.617, 3.525, 1.66], [8.507, 8.982, 10.692], [4.208, 10.422, 7.307], [3.917, 3.835, 0.955], [9.033, 2.681, 5.907], [9.347, 6.292, 3.654], [0.511, 10.219, 0.707], [7.488, 5.007, 5.269], [5.212, 6.346, 6.392], [10.151, 5.59, 5.967], [5.166, 6.424, 3.724], [3.102, 4.744, 5.549], [8.002, 0.63, 0.426], [1.575, 0.564, 9.574], [10.931, 7.634, 1.427], [10.837, 9.501, 9.589], [1.046, 2.951, 6.22], [8.485, 7.677, 6.3], [3.087, 1.828, 7.961], [10.309, 1.541, 7.942], [9.517, 9.045, 3.899], [4.764, 8.856, 3.089], [7.58, 5.547, 7.794], [2.713, 7.546, 6.484], [5.322, 3.502, 6.141], [7.81, 2.964, 8.164], [5.925, 5.59, 1.461], [6.3, 3.982, 10.234], [1.402, 5.5, 7.91], [2.579, 1.578, 4.538], [8.454, 11.037, 9.151], [1.529, 2.441, 0.913], [1.892, 3.926, 3.382], [1.171, 0.03, 6.796], [2.589, 9.651, 5.054], [9.206, 3.741, 10.802], [3.639, 0.117, 2.306], [0.533, 10.984, 3.528], [1.98, 7.757, 10.777], [0.545, 7.782, 4.114], [6.734, 8.157, 8.572], [9.85, 4.622, 8.388], [5.274, 3.794, 3.495], [1.819, 5.035, 10.645], [2.551, 6.152, 1.698], [2.174, 9.35, 8.492], [8.082, 6.204, 10.363], [11.084, 8.374, 6.671], [3.439, 10.139, 10.508], [5.071, 0.778, 9.516], [9.505, 10.101, 1.747], [10.32, 1.301, 10.868], [10.829, 6.297, 10.163], [6.514, 9.814, 1.607], [9.787, 2.107, 2.43], [6.545, 0.806, 7.058], [4.102, 5.171, 8.511], [0.185, 5.009, 1.467], [5.225, 7.87, 0.38], [7.651, 7.766, 2.41], [5.759, 1.626, 1.949]], "Ta": [[8.883, 4.395, 6.653], [9.663, 10.462, 10.871], [5.536, 11.059, 2.81], [5.662, 4.925, 5.042], [1.632, 9.508, 10.416], [1.896, 4.164, 1.554], [3.487, 0.131, 8.815], [8.432, 1.009, 7.611], [7.972, 4.547, 9.536], [5.665, 3.638, 1.719], [5.804, 7.568, 2.161], [3.014, 5.785, 7.125], [2.441, 11.021, 3.732], [6.678, 7.559, 6.859], [8.861, 2.216, 0.894], [1.597, 9.248, 6.701], [9.965, 7.318, 4.977], [1.01, 1.789, 7.65], [0.084, 9.114, 2.559]]}}, "structure_relaxed_by_dft": {"cubic_cell_side_angstrom": 11.017, "positions_angstrom": {"Al": [[8.038, 9.438, 2.746], [0.908, 6.458, 0.444], [0.451, 4.829, 9.221], [5.454, 10.605, 6.06], [0.836, 1.857, 10.506], [2.157, 3.259, 4.874]], "La": [[6.257, 9.797, 10.269], [4.025, 5.957, 10.685], [9.496, 0.788, 4.341], [2.91, 7.328, 3.765], [9.377, 7.647, 8.796], [8.96, 5.802, 1.443], [5.296, 2.83, 8.22]], "O": [[0.854, 3.039, 9.187], [4.772, 0.117, 4.516], [7.332, 10.837, 3.644], [2.019, 9.142, 2.497], [6.055, 8.954, 5.871], [8.949, 10.777, 6.287], [7.641, 3.568, 1.752], [8.448, 8.882, 10.656], [4.113, 10.309, 7.187], [3.871, 3.843, 0.915], [8.897, 2.606, 5.853], [9.313, 6.254, 3.653], [0.489, 10.216, 0.766], [7.418, 4.954, 5.187], [5.132, 6.239, 6.315], [10.082, 5.52, 5.947], [5.147, 6.402, 3.674], [3.108, 4.699, 5.448], [7.935, 0.612, 0.432], [1.563, 0.566, 9.531], [10.851, 7.621, 1.419], [10.786, 9.458, 9.566], [0.981, 2.957, 6.152], [8.424, 7.601, 6.303], [3.058, 1.851, 7.912], [10.2, 1.528, 7.883], [9.442, 8.996, 3.937], [4.718, 8.847, 3.048], [7.445, 5.427, 7.721], [2.743, 7.488, 6.514], [5.273, 3.392, 6.044], [7.733, 2.896, 8.119], [5.902, 5.604, 1.387], [6.333, 3.775, 10.339], [1.42, 5.406, 7.818], [2.543, 1.609, 4.468], [8.372, 10.887, 9.078], [1.524, 2.407, 0.94], [1.778, 3.966, 3.366], [1.207, 0.045, 6.792], [2.568, 9.542, 5.023], [9.2, 3.74, 10.76], [3.629, 0.182, 2.203], [0.566, 10.879, 3.568], [2.007, 7.707, 10.708], [0.569, 7.745, 4.106], [6.584, 8.088, 8.489], [9.744, 4.574, 8.346], [5.268, 3.767, 3.346], [1.791, 5.016, 10.559], [2.523, 6.142, 1.697], [2.193, 9.301, 8.496], [7.967, 6.147, 10.249], [0.015, 8.291, 6.673], [3.459, 10.109, 10.459], [5.054, 0.756, 9.374], [9.425, 10.053, 1.806], [10.216, 1.301, 10.772], [10.752, 6.304, 10.045], [6.502, 9.71, 1.603], [9.787, 2.057, 2.404], [6.471, 0.744, 6.939], [4.116, 5.082, 8.473], [0.156, 5.005, 1.429], [5.16, 7.876, 0.35], [7.616, 7.708, 2.445], [5.769, 1.617, 1.822]], "Ta": [[8.771, 4.339, 6.582], [9.584, 10.386, 10.843], [5.497, 10.971, 2.739], [5.584, 4.809, 4.924], [1.649, 9.48, 10.429], [1.873, 4.153, 1.532], [3.431, 0.125, 8.718], [8.339, 0.944, 7.534], [7.951, 4.469, 9.482], [5.68, 3.603, 1.533], [5.775, 7.538, 2.12], [3.05, 5.705, 7.061], [2.514, 10.941, 3.698], [6.589, 7.452, 6.784], [8.79, 2.213, 0.919], [1.639, 9.172, 6.688], [9.919, 7.27, 4.994], [0.978, 1.809, 7.599], [0.1, 9.083, 2.592]]}}, "run_times": ["melt and quench on the learned potential PET-MAD-S 1.6 (with VASP's single points, to correct its pressure), 6 runs (99 to 100 atoms): 6,842 to 8,687 s each on 4 vCPUs (AMD EPYC).", "r²SCAN+rVV10 relaxation in VASP, 6 runs (99 to 100 atoms): 791 to 4,302 s each on 16 vCPUs (AMD EPYC, Intel Xeon).", "r²SCAN response to a field in VASP, 4 runs (99 to 100 atoms): 2,914 to 3,798 s each on 16 vCPUs (AMD EPYC).", "r²SCAN+rVV10 force constants in VASP, 4 runs (99 to 100 atoms): 870 to 976 s each on 16 vCPUs (AMD EPYC).", "r²SCAN+rVV10 elastic constants in VASP, 6 runs (99 to 100 atoms): 927 to 4,276 s each on 16 vCPUs (AMD EPYC, Intel Xeon).", "HSE06 levels in VASP, 4 runs (99 to 100 atoms): 320 to 393 s each on 16 vCPUs (AMD EPYC).", "r²SCAN optical spectrum in VASP, 4 runs (99 to 100 atoms): 644 to 1,413 s each on 16 vCPUs (AMD EPYC, Intel Xeon)."]}